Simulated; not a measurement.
{"guest": "Si", "face": "Rh(211)", "about": "Si in place of Rh, from the face inwards. That bears on whether it gathers at the face of a growing film of Rh, or is buried in it. The face was cut from the crystal with a = 3.81 Å. It has (111) terraces three atoms wide, between (100) steps. In r²SCAN+rVV10 a thinner clean slab has a lower magnetic state, which isn't used.", "method": "Plane-wave PAW DFT in VASP 6.6.1, with its usual datasets at 450 eV. rev-vdW-DF2 made the structures, from the proposals of the learned potential PET-MAD. RPBE, BEEF-vdW and r²SCAN+rVV10 are single points on those, with all lengths scaled to each one's own lattice. The face is an ideal one, in a small cell with no other defect, and energies are electronic unless they say otherwise. The slab is Rh56, 10.0 Å thick with its lowest 16 atoms held, in a cell of 0.71 nm² by 23.6 Å. Its k-mesh is 3×3 for structures and 4×4 shifted for energies, which are extrapolated from a Gaussian smearing of 0.2 eV, and have a dipole correction. The slab's runs have no spin, and each state was tested for a magnet from one start in rev-vdW-DF2. Against rev-vdW-DF2's, lengths are +1.2% in RPBE, +1.2% in BEEF-vdW, -0.3% in r²SCAN+rVV10. The guest is counted from solid Si, and the atom that it replaces from solid Rh.", "search": "One Rh atom was replaced in each of 4 of its planes. At each site, PET-MAD relaxed 32 starts up to 1.5 Å off the site, and DFT the lowest one or two that stayed within 2.4 Å of it and left the other atoms on theirs. Any structure in which whole planes of the film had slid was set aside, even if lower, since these values are for the unfaulted film. The guest may be lower between the atoms, on top of the face, or where a neighbour has filled the site, none of which is sought here, and nor is any barrier.", "known_errors": ["Our check against measurements, mostly quoted ones, had only lone atoms in pure metals, with no halogen and only two on a lattice site. It added the interstitials' zero-point energies. For the deepest H's energy against the enthalpy of solution in the bulk, in 14 cases (H), rev-vdW-DF2 was off by a mean 0.11 eV (24% of their mean size), and by 21% in the changes between them, which met our mark. The first figure is 42% in RPBE, 52% in BEEF-vdW and 23% in r²SCAN+rVV10. For the face's state against the deepest, beside the enthalpy of segregation, in 15 cases (C, S, Si and H), rev-vdW-DF2 was off by a mean 0.29 eV (23% of their mean size), and by 56% in the changes between them, which missed our mark. The first figure is 25% in RPBE, 25% in BEEF-vdW and 30% in r²SCAN+rVV10. Those on a lattice site were off by 0.70 eV (50%) and 0.75 eV (79%), against measurements that we had marked beforehand as weak.", "In random samples, the differences between a case's states and tops moved by a mean 0.01 eV (1% of their mean size) and at most 0.10 eV, in 174 cases, with two more k-points each way in rev-vdW-DF2. Lone atoms' formation energies then moved by a mean 0.01 eV (1% of their mean size) and at most 0.14 eV, in 171 cases. The Bader charges' grid wasn't tested.", "Our DFT code, a second code with its own datasets, differed on the energies between states and tops by a mean 0.02 eV (1% of their mean size) and at most 0.14 eV, in 122 cases, and in r²SCAN+rVV10 by a mean 0.02 eV (1% of their mean size) and at most 0.15 eV, in 122 cases. It didn't repeat the formation energies.", "On lattice sites, a larger slab moved those differences in rev-vdW-DF2 by a mean 0.11 eV (13% of their mean size) and at most 0.53 eV, in 18 cases, and the formation energies by a mean 0.09 eV (5% of their mean size) and at most 0.59 eV, in 20 cases.", "Between the atoms, a larger slab moved those differences in rev-vdW-DF2 by a mean 0.08 eV (4% of their mean size) and at most 0.37 eV, in 9 cases, and the formation energies by a mean 0.05 eV (4% of their mean size) and at most 0.20 eV, in 9 cases.", "With three times the starts, on the same potential, 1 of 119 states and 1 of 15 tops were new or over 0.05 eV lower."], "sites": [{"site_under_the_outermost_atoms_Å": 0.0, "the_guest_lies": "in the site", "formation_energy_eV": {"rev-vdW-DF2": -2.26, "RPBE": -2.12, "BEEF-vdW": -2.08, "r²SCAN+rVV10": -2.42, "range": "0.34 eV, 15% of their mean size", "signs": "agree"}, "energy_over_that_at_4.5_Å_eV": {"rev-vdW-DF2": -1.16, "RPBE": -0.98, "BEEF-vdW": -0.93, "r²SCAN+rVV10": -1.21, "range": "0.28 eV, 26% of their mean size", "signs": "agree"}, "in_rev-vdW-DF2": {"move_off_the_site_Å": 0.2, "height_over_the_clean_face's_outermost_atoms_Å": -0.19, "nearest_neighbours_Å": {"Rh": [2.46, 2.46, 2.54, 2.54, 2.56, 2.67, 2.67]}, "bader_charge_e": 0.54, "largest_move_of_a_film_atom_Å": 0.07, "it_and_its_neighbours_Å": "Si 0.00 0.00 -0.19; Rh -0.75 -1.12 -2.25; Rh 0.95 0.96 -2.25; Rh -0.78 2.36 -0.71; Rh -2.47 0.30 -0.71; Rh 1.77 -1.45 -1.33; Rh -1.62 -2.11 0.01; Rh 1.74 2.01 0.01"}}, {"site_under_the_outermost_atoms_Å": 0.7, "the_guest_lies": "in the site", "formation_energy_eV": {"rev-vdW-DF2": -2.08, "RPBE": -2.01, "BEEF-vdW": -1.99, "r²SCAN+rVV10": -2.25, "range": "0.26 eV, 12% of their mean size", "signs": "agree"}, "energy_over_that_at_4.5_Å_eV": {"rev-vdW-DF2": -0.97, "RPBE": -0.88, "BEEF-vdW": -0.84, "r²SCAN+rVV10": -1.04, "range": "0.20 eV, 21% of their mean size", "signs": "agree"}, "in_rev-vdW-DF2": {"move_off_the_site_Å": 0.13, "height_over_the_clean_face's_outermost_atoms_Å": -0.84, "nearest_neighbours_Å": {"Rh": [2.53, 2.53, 2.53, 2.53, 2.59, 2.59, 2.65, 2.72, 2.72]}, "bader_charge_e": 0.67, "largest_move_of_a_film_atom_Å": 0.17, "it_and_its_neighbours_Å": "Si 0.00 0.00 -0.84; Rh 0.74 -2.27 -0.02; Rh 2.37 -0.27 -0.02; Rh 0.86 1.03 -2.99; Rh -0.84 -1.05 -2.99; Rh -0.82 2.39 -1.37; Rh -2.51 0.33 -1.37; Rh 1.73 -1.41 -2.26; Rh 1.72 2.11 -0.72; Rh -1.72 -2.11 -0.72"}}, {"site_under_the_outermost_atoms_Å": 2.2, "the_guest_lies": "in the site", "formation_energy_eV": {"rev-vdW-DF2": -1.58, "RPBE": -1.59, "BEEF-vdW": -1.58, "r²SCAN+rVV10": -1.74, "range": "0.16 eV, 10% of their mean size", "signs": "agree"}, "energy_over_that_at_4.5_Å_eV": {"rev-vdW-DF2": -0.47, "RPBE": -0.46, "BEEF-vdW": -0.43, "r²SCAN+rVV10": -0.53, "range": "0.10 eV, 21% of their mean size", "signs": "agree"}, "in_rev-vdW-DF2": {"move_off_the_site_Å": 0.05, "height_over_the_clean_face's_outermost_atoms_Å": -2.24, "nearest_neighbours_Å": {"Rh": [2.51, 2.51, 2.63, 2.63, 2.65, 2.65, 2.66, 2.66, 2.69, 2.69, 2.76, 2.77]}, "bader_charge_e": 0.79, "largest_move_of_a_film_atom_Å": 0.1, "it_and_its_neighbours_Å": "Si 0.00 0.00 -2.24; Rh -0.82 -1.02 -0.09; Rh 0.83 1.01 -0.09; Rh -1.67 1.36 -0.74; Rh 1.69 -1.38 -3.70; Rh -0.83 2.40 -3.01; Rh -2.52 0.33 -3.01; Rh 0.88 1.02 -4.53; Rh -0.82 -1.07 -4.53; Rh 1.74 2.05 -2.25; Rh -1.66 -2.12 -2.25; Rh 2.60 -0.38 -1.39; Rh 0.89 -2.48 -1.39"}}, {"site_under_the_outermost_atoms_Å": 4.5, "the_guest_lies": "in the site", "formation_energy_eV": {"rev-vdW-DF2": -1.11, "RPBE": -1.13, "BEEF-vdW": -1.15, "r²SCAN+rVV10": -1.22, "range": "0.11 eV, 10% of their mean size", "signs": "agree"}, "in_rev-vdW-DF2": {"move_off_the_site_Å": 0.03, "height_over_the_clean_face's_outermost_atoms_Å": -4.57, "nearest_neighbours_Å": {"Rh": [2.63, 2.63, 2.64, 2.64, 2.65, 2.65, 2.66, 2.68, 2.68, 2.7, 2.7, 2.7]}, "bader_charge_e": 0.67, "largest_move_of_a_film_atom_Å": 0.05, "it_and_its_neighbours_Å": "Si 0.00 0.00 -4.57; Rh 0.86 1.01 -6.84; Rh -0.82 -1.05 -6.84; Rh -0.83 2.40 -5.30; Rh -2.52 0.33 -5.30; Rh 0.84 1.02 -2.28; Rh -0.83 -1.03 -2.28; Rh 1.70 -1.39 -6.07; Rh 2.53 -0.34 -3.77; Rh 0.84 -2.41 -3.77; Rh -1.71 1.39 -3.01; Rh 1.71 2.09 -4.55; Rh -1.70 -2.10 -4.55"}}], "run_times": ["rev-vdW-DF2 single points on a crystal at several volumes in VASP, 2 runs (1 to 2 atoms): 361 to 395 s each on 16 vCPUs (AMD EPYC).", "RPBE single points on a crystal at several volumes in VASP, 2 runs (1 to 2 atoms): 23 to 28 s each on 16 vCPUs (AMD EPYC, Intel Xeon).", "BEEF-vdW single points on a crystal at several volumes in VASP, 2 runs (1 to 2 atoms): 242 to 395 s each on 16 vCPUs (AMD EPYC, Intel Xeon).", "r²SCAN+rVV10 single points on a crystal at several volumes in VASP, 2 runs (1 to 2 atoms): 82 to 367 s each on 16 vCPUs (AMD EPYC).", "a search with the learned potential PET-MAD, 5 runs (56 atoms): 45 to 77 s each on 16 vCPUs (AMD EPYC, Intel Xeon).", "rev-vdW-DF2 relaxation of a slab in VASP, with the learned potential PET-MAD choosing the steps, 6 runs (56 atoms): 1,282 to 2,476 s each on 16 vCPUs (AMD EPYC, Intel Xeon).", "rev-vdW-DF2 single point on a slab in VASP, with Bader's charges by critic2, 5 runs (56 atoms): 820 to 1,509 s each on 16 vCPUs (AMD EPYC, Intel Xeon).", "RPBE, BEEF-vdW and r²SCAN+rVV10 single points on a slab in VASP, 5 runs (56 atoms): 3,254 to 5,991 s each on 16 vCPUs (AMD EPYC).", "rev-vdW-DF2 test for spin in VASP, 5 runs (56 atoms): 4,342 to 13,117 s each on 16 vCPUs (AMD EPYC, Intel Xeon)."]}